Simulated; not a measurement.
{"formula": "Ni2CoPdTe6", "space_group": "R3", "property": "relaxed structure and formation energy", "method": {"name": "r²SCAN", "program": "dft", "known_error": "On magnetic metals in our tests, it missed measured formation enthalpies by 0.08 eV per atom and volumes by 2% on average. Its competing phases and elements may have used any of our builds. Put on one zero, their energies agreed within 0.13 meV per atom in nine of ten, but about one magnetic run in fifty ended in another state."}, "notes": ["The values with spin–orbit coupling rest on a further run, with no atom moved and the spins started along c. All the others leave it out.", "The hull is built from a list of measured and predicted phases of these elements, in the same method. Most of those were relaxed by a learned potential and then loosely by DFT, which in a few left the potential's cell as it was.", "In our tests the cohesive energies of 22 transition metals missed by 0.4 eV per atom on average, and a compound carries its elements' errors in proportion.", "The states at the Fermi level are averaged over about 0.1 eV.", "A label such as Ni1 counts that element's sites, in the structure's order.", "Our list of phases has no other structure of this formula, so none was compared."], "caution": "Some of these results are doubtful; see the notes after them.", "structure": {"cell": {"a": 6.701, "c": 17.109}, "sites": [["Ni", "3a", 0, 0, 0], ["Ni", "3a", 0, 0, 0.495], ["Co", "3a", 0, 0, 0.6925], ["Pd", "3a", 0, 0, 0.1942], ["Te", "9b", 0.0009, 0.3172, 0.0914], ["Te", "9b", 0.0267, 0.652, 0.2631]], "relaxed_in": "r²SCAN", "before_relaxation": {"source": "a calculated one from the Alexandria database", "space_group": "R3", "cell": {"a": 6.883, "c": 16.15}, "sites": [["Ni", "3a", 0, 0, 0], ["Ni", "3a", 0, 0, 0.4943], ["Co", "3a", 0, 0, 0.6744], ["Pd", "3a", 0, 0, 0.18], ["Te", "9b", 0, 0.3343, 0.0828], ["Te", "9b", 0.0098, 0.6492, 0.2545]]}}, "values": {"formation_energy_eV_per_atom": -0.172, "energy_above_hull_meV_per_atom": 74, "cohesive_energy_eV_per_atom": 3.35, "band_gap_eV": 0.0, "states_at_fermi_level_per_eV_per_atom": 0.55, "unenhanced_sommerfeld_coefficient_mJ_per_K2_per_mol_of_atoms": 1.29, "density_g_per_cm3": 7.85, "volume_Å3_per_atom": 22.18, "magnetic_order": "antiferromagnetic", "kind_of_order_is_decided_in_this_method": true, "net_moment_μB_per_formula_unit": 0.0, "formation_energy_with_spin_orbit_eV_per_atom": -0.168, "band_gap_with_spin_orbit_eV": 0.0, "states_at_fermi_level_with_spin_orbit_per_eV_per_atom": 0.54, "dimensions_of_bonding": 3, "is_polar": true, "nearest_neighbours_Å": {"Co–Te": 2.56, "Ni–Te": 2.58, "Pd–Te": 2.7}, "neighbours": {"Ni1": "6 Te (3 at 2.58 and 3 at 2.64 Å) [NiTe₆ octahedron, angles 82 to 100°]", "Ni2": "6 Te (3 at 2.58 and 3 at 2.65 Å) [NiTe₆ octahedron, angles 82 to 100°]", "Co": "6 Te (3 at 2.56 and 3 at 2.59 Å) [CoTe₆ octahedron, angles 83 to 102°]", "Pd": "6 Te (3 at 2.70 and 3 at 2.76 Å) [PdTe₆ octahedron, angles 84 to 102°]", "Te1": "1 Co at 2.56 Å, 2 Ni at 2.58 and 2.64 Å and 1 Pd at 2.76 Å", "Te2": "2 Ni at 2.58 and 2.65 Å, 1 Co at 2.59 Å and 1 Pd at 2.70 Å"}, "shortest_distances_of_other_pairs_Å": {"Ni–Pd": 3.32, "Ni–Co": 3.38}, "lowest_mixture_of_other_formulas": [{"formula": "Ni2CoTe4", "space_group": "Imma", "share_of_atoms": 0.7, "formation_energy_eV_per_atom": -0.209, "structure_is_by_analogy": true}, {"formula": "PdTe2", "space_group": "P-3m1", "share_of_atoms": 0.3, "formation_energy_eV_per_atom": -0.334, "structure_is_from": "the Materials Project"}], "energy_above_that_mixture_meV_per_atom": 74}, "notes_on_the_results": {"notes": ["DFT reaches this structure both by itself and after a learned potential has taken the relaxation's first steps. No distortion of lower symmetry was looked for, except any that an order of spins or orbitals brings, so the crystal may be unstable against one.", "Through its 6 Te, Ni1 shares a face with 1 Pd, edges with 3 Co, and corners with 6 Ni (Ni–Te–Ni 131 to 136°) and 3 Pd. Through its 6 Te, Ni2 shares a face with 1 Co, edges with 3 Pd, and corners with 6 Ni (Ni–Te–Ni 131 to 136°) and 3 Co. Through its 6 Te, Co shares a face with 1 Ni, edges with 3 Ni, and corners with 3 Ni and 6 Pd. Through its 6 Te, Pd shares a face with 1 Ni, edges with 3 Ni, and corners with 3 Ni and 6 Co.", "The formation energy is relative to ferromagnetic fcc Ni, ferromagnetic fcc Co (lower in r²SCAN than its usual form), fcc Pd (ferromagnetic in r²SCAN, unlike the real metal; the moments lower that metal by about 10 meV per Pd atom) and trigonal Te.", "DFT often gives a metal weak moments that the real one lacks, so this one's may not be real."]}, "run_times": {"relaxation_and_ground_state": ["The learned potential PET-OMat, first guess at the structure, which DFT may not use (10 atoms): 14 s on 4 vCPUs (AMD EPYC).", "r²SCAN single point, 4 runs (10 atoms): from 25 s to 48 s (both of those: 50 k-points, spin-polarised) on 4 vCPUs (Intel Xeon), summing to 2.3 min.", "r²SCAN single point, 22 runs: from 11 s (10 atoms, 8×8×8 k-mesh) to 2.5 min (20 atoms, 108 k-points, spin-polarised, light settings) on 16 vCPUs, summing to 18 min.", "r²SCAN relaxation, 13 runs: from 14 s (10 atoms, 4×4×4 k-mesh, spin-polarised, 6 steps) to 81 s (20 atoms, 81 k-points, spin-polarised, 7 steps) on 16 vCPUs, summing to 7.7 min.", "r²SCAN single point with band energies (20 atoms, 242 k-points, bands at 98 k-points, spin-polarised): 1.9 min on 16 vCPUs (AMD EPYC).", "r²SCAN single point with density of states (20 atoms, 49 k-points, 392-point k-mesh for the density of states, spin-polarised): 33 s on 16 vCPUs (AMD EPYC).", "r²SCAN+SOC single point with density of states (20 atoms, 49 k-points, 392-point k-mesh for the density of states): 89 s on 16 vCPUs (AMD EPYC).", "Together these used 8.1 vCPU-hours."]}}